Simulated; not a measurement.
{"formula": "Co3RhPt12", "space_group": "P4/mmm", "property": "magnetic ground state among collinear orders", "method": {"name": "r²SCAN", "program": "dft", "known_error": "On metals of V to Ni other than oxides and halides in our tests, it told rightly whether a magnet has a net moment or is an antiferromagnet in 82 of 96, made strong magnets' net moments 14% too large on average, and gave moments to 13 of 22 that have no magnetic order. Its competing phases and elements may have used any of our builds. Put on one zero, their energies agreed within 0.13 meV per atom in nine of ten, but about one magnetic run in fifty ended in another state."}, "notes": ["The moments are spins alone, and a site's is that within a sphere whose radius is about 0.4 of its atom's shortest bond.", "A label such as Co1 counts that element's sites, in the structure's order.", "The values with spin–orbit coupling rest on a further run, with no atom moved and the spins started along c. All the others leave it out.", "Moments that are too large can reverse the polarisation's sign, as they do in iron.", "r²SCAN puts the magnetic metals Cr, Fe and Co too low in energy beside many of their compounds, so one that has been made can seem unstable, most of all where that element is among its competing phases.", "In our tests r²SCAN made most magnetic metals' net moments too large, a few by over half. A weak moment can be several times too large, and even a large one may not be real.", "The magnetic orders were compared without spin–orbit coupling, which is strong on Rh, and can change which is lowest."], "caution": "Some of these results are doubtful; see the notes after them.", "values": {"magnetic_order": "ferromagnetic", "kind_of_order_is_decided_in_this_method": true, "net_moment_μB_per_formula_unit": 11.31, "magnetisation_T": 0.56, "site_moments_μB": {"Co1": 2.31, "Co2": 2.29, "Rh": 0.83, "Pt1": 0.28, "Pt2": 0.34, "Pt3": 0.35, "Pt4": 0.31, "Pt5": 0.37}, "spin_polarisation_at_fermi_level_percent": -19, "with_spin_orbit": {"sizes_of_spin_moments_μB": {"Co": 2.29, "Rh": 0.7, "Pt": 0.3}, "net_spin_moment_μB_per_formula_unit": 10.74}, "without_it_on_the_same_k_points": {"sizes_of_spin_moments_μB": {"Co": 2.31, "Rh": 0.8, "Pt": {"from": 0.25, "to": 0.35}}, "net_spin_moment_μB_per_formula_unit": 11.06}, "list_of_orders": [{"order": "parallel spins", "energy_meV_per_magnetic_atom": 0}, {"order": "spins opposed in all of the Co1–Co2 pairs at 3.87 Å, none of the Co1–Co1 pairs at 3.88 Å and all of the Co2–Rh pairs at 3.90 Å", "energy_meV_per_magnetic_atom": 6.7}, {"order": "parallel spins on Co1 and Co2 with Rh opposed", "energy_meV_per_magnetic_atom": 9.6}]}, "structure": {"cell": {"a": 3.88, "c": 15.536}, "sites": [["Co", "1a", 0, 0, 0], ["Co", "2g", 0, 0, 0.249], ["Rh", "1b", 0, 0, 0.5], ["Pt", "1c", 0.5, 0.5, 0], ["Pt", "1d", 0.5, 0.5, 0.5], ["Pt", "2h", 0.5, 0.5, 0.248], ["Pt", "4i", 0, 0.5, 0.1243], ["Pt", "4i", 0, 0.5, 0.3719]], "relaxed_in": "r²SCAN", "starting_structure": "a calculated one from the Alexandria database"}, "ground_state": {"method": "r²SCAN", "program": "dft", "energy_above_hull_meV_per_atom": 5}, "notes_on_the_results": {"notes": ["By their coarse meshes of k-points, the list's energies can be several meV off.", "The polarisation is averaged over about 0.1 eV, and is negative since it favours the minority spin.", "This is the lowest state found from 16 collinear starts. The list's distances and energies, per Co, are from rougher runs with fewer k-points, on the structure relaxed from parallel spins. With the two compared states relaxed and with the full k-points, the best other state lies 13.1 meV per Co higher. The list leaves out further states, from +23 up."]}}